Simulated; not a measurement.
{"formula": "Tl3TbBi2S6", "space_group": "C2/m", "property": "refractive index and optical absorption", "method": {"name": "r²SCAN+rVV10 by independent particles, moved to HSE06's gap, without excitons, local fields, phonons or spin–orbit coupling", "program": "our DFT code", "known_error": "We have no test with 4f electrons held in the core, and in our tests on 54 other crystals with direct gaps over 1.2 eV, it missed the refractive index measured below the gap by 3% on average."}, "notes": ["If p, d or f levels of Tl and Bi form a band edge, spin–orbit coupling mixes them, which can brighten a weak or forbidden transition, though not one that parity forbids, and can shrink the spread between polarisations. The 4f electrons of Tb are held in the core, so every transition from or to them is missing, and the real crystal can absorb light below these onsets.", "The onsets share the error of HSE06's gap. In our tests on 56 compounds of Tl, Pb or Bi, HSE06 without spin–orbit coupling missed the measured gap by 0.5 eV on average, and was usually too wide.", "Coordinates of k are in the reciprocal axes of the conventional cell.", "The remaining notes are on the crystal's structure and ground state.", "Tb is calculated as trivalent, with its 4f electrons held in the core, so their moment and levels are left out. Its PAW file is pslibrary's, regenerated with an added f projector that was set by agreement with VASP.", "Without spin–orbit coupling, the gap in r²SCAN+rVV10 of a compound of Pb, Bi or Po can be far wider than the real one, as it is in PbTe and Bi₂Te₃.", "With spin–orbit coupling a gap in r²SCAN+rVV10 is usually too narrow, so it needn't be nearer the real one than the gap without.", "The ground state's values with spin–orbit coupling are our DFT code's without it, plus the changes that VASP finds in r²SCAN, since our DFT code can't add it with our PAW files that hold 4f electrons in the core."], "caution": "Some of these results are doubtful; see the notes after them.", "values": {"refractive_index_at_long_wavelengths": 3.16, "electronic_permittivity": 9.98, "refractive_index_at_589_nm": 3.79, "refractive_index_at_589_nm_by_polarisation": {"along b": 3.77, "at 52° from c": 3.78, "at 35° from a": 3.81}, "birefringence_at_long_wavelengths": 0.041, "birefringence_at_589_nm": 0.042, "abbe_number": null, "onset_of_direct_absorption_at_1_per_μm_eV": 2.13, "onset_above_band_gap_eV": 0.62, "onset_of_direct_absorption_at_10_per_μm_eV": 2.55, "direct_absorption_at_589_nm_per_μm": 0.53, "efficiency_of_an_ideal_solar_cell_0.5_μm_thick_by_direct_absorption_percent": 13.3}, "structure": {"cell": {"a": 7.052, "b": 12.215, "c": 7.747, "beta": 107.64}, "sites": [["Tl", "2a", 0, 0, 0], ["Tl", "4g", 0, 0.3329, 0], ["Tb", "2d", 0, 0.5, 0.5], ["Bi", "4h", 0, 0.1665, 0.5], ["S", "4i", 0.2427, 0, 0.7078], ["S", "8j", 0.2322, 0.3367, 0.7076]], "relaxed_in": "r²SCAN+rVV10", "starting_structure": "a calculated one from the Alexandria database"}, "ground_state": {"method": "r²SCAN+rVV10", "program": "our DFT code", "energy_above_hull_meV_per_atom": 0, "magnetic_order_without_4f_moments": "none"}, "notes_on_the_results": {"notes": ["Every transition is moved up by 0.33 eV, which makes the least direct gap 1.96 eV, as in HSE06. The band gap in HSE06 is 1.51 eV, and without phonons nothing is absorbed between the two.", "The transition across r²SCAN+rVV10's least direct gap, at the zone-boundary point k = (0, 1, 0), is forbidden or nearly so: its Kane energy 2|p|²/m is under 0.01 eV. The first transition at that point whose mean Kane energy is 1 eV or more lies 0.09 eV higher.", "Some polarisation reaches 1 per μm at 2.08 eV, and at 2.28 eV all of them do, a spread of 0.19 eV. The first polarisation lies along a and the last nearly perpendicular to the ab plane, 86° apart.", "Up to 9 eV, the mean ε₂, smoothed by 0.1 eV, has a peak of 22 at 3.9 eV.", "Light of 589 nm lies above the direct gap, so the index there is the real part of a complex one, which we haven't tested and which can change fast with the wavelength. The mean index rises by 0.6084 from 656 to 486 nm, for an Abbe number of 4.6, which doesn't count, since the crystal absorbs at or near those wavelengths.", "Sunlight (AM1.5G) offers 28.7 mA/cm² above the band gap of 1.51 eV, of which a film 500 nm thick on a mirror, with no reflection at its front, absorbs 12.1 by direct transitions. With only the radiative loss of a perfect absorber with that gap, a film's efficiency would be 13.3%. With so indirect a gap a real film also absorbs with a phonon's help, as silicon does, and could be far more efficient.", "Spin–orbit coupling, which is left out, narrows the least direct gap by an estimated 0.32 eV, and may move the onsets by as much. The absorption at 589 nm could then be much stronger. A solar cell's efficiency could be far from this one.", "The remaining notes are on the crystal's structure and ground state.", "The ground state's band edges weren't searched for again with spin–orbit coupling, so its gap with that may be too wide."]}, "run_times": {"this_property": ["Our DFT code, HSE06 single point with band energies (12 atoms, 48 k-points, bands at 4 k-points): 4.2 min on 16 vCPUs (Intel Xeon).", "Our DFT code, r²SCAN+rVV10 single point with independent-particle optics (12 atoms, 4×4×4 k-mesh, 121 bands, k·p interpolation between the k-points): 1.9 min on 4 vCPUs (Intel Xeon).", "Our DFT code, r²SCAN+rVV10 single point with independent-particle optics (12 atoms, 4×4×4 k-mesh, 1 k-point for the optics, 27 empty bands): 45 s on 4 vCPUs (Intel Xeon).", "Together these used 78 vCPU-minutes."]}}